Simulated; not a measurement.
{"formula": "VP2S6", "space_group": "P1", "property": "lattice thermal conductivity", "of": {"temperature_K": 600}, "method": {"name": "the phonons' Boltzmann equation with three-phonon, four-phonon and isotope scattering but none by spins, and wave-like tunnelling between branches, on forces from r²SCAN+rVV10", "program": "The DFT code, phono3py 4.13 and FourPhonon 1.3, with our own scripts for the force constants", "known_error": "In our test of r²SCAN+rVV10 near 300 K on 14 crystals of layers or chains, and none of molecules, it was typically a factor of 1.4 from the measured value, and mostly too high. None of those was a metal or a magnet, or held hydrogen."}, "notes": ["The crystal is taken as perfectly ordered, and any mixing of its elements on one kind of site, as in a solid solution, would usually lower the conductivity, and greatly if their masses differ widely.", "The conductivity is a mean over directions, for the perfect lattice as it is at 0 K, whether or not that survives to this temperature.", "The force constants were fitted to the forces in 70 randomly displaced supercells, with Born charges found by perturbation theory with PBEsol+U, on the crystal as relaxed in that, with a U of 2.4 eV on V.", "Across weak bonds the value is the least sure: in three layered crystals, other random supercells moved it by 11 to 24%, and the ratio of the best direction to the worst by up to 37%.", "The forces are those of the ferromagnetic state that was calculated, at 0 K. Heat that the spins carry is left out, and so is their scattering of phonons. That scattering would lower the lattice's part, above all where the spins are disordered. In our test at 300 K, MnF₂, MnO and MnTe, and NiO and Fe₂O₃ with a U, came out at 0.7 to 1.4 times their measured conductivities, but Cr₂O₃ at 3.4 times.", "The strongest bonds set the cubic forces' share, which says little of a loosely held atom.", "The carriers' medians are weighted by the heat that each mode carries, and that of the free path needn't be the product of the other two. These medians follow whichever modes still carry the heat, so more scattering can raise them.", "The carriers' speed along a direction is only its part that way, and the figures that name no direction are of the mean.", "Branches are counted from the lowest at each wavevector.", "The phonons' mesh has 1,089 wavevectors, and a listed mode's share of the heat is that of all its equivalent wavevectors together. The modes nearest Γ also stand for the longer waves that the mesh misses, so their shares, and those of the lowest frequencies, depend on the mesh.", "Tunnelling between branches is in the conductivity, and is left out of the shares of the heat and of the medians.", "An element's sites are numbered in the order in which the structure lists them.", "The heat capacity and the diffusivity too are the vibrations' alone.", "Wavevectors q are in the reciprocal axes of the conventional cell.", "The remaining notes are on the crystal's structure and ground state.", "Without a U, the gap in r²SCAN+rVV10 of a compound with moments on an open d shell can be several times too narrow.", "r²SCAN+rVV10 can choose the wrong magnetic order, or give one to a crystal that really has none."], "caution": "The crystal's structure or ground state is in some doubt; see the notes after the results.", "values": {"conductivity_W_per_m_K": 3.4, "conductivity_by_axis_W_per_m_K": {"a": 4.8, "b": 4.6, "c": 1.7}, "principal_conductivities_W_per_m_K": [0.87, 4.6, 4.8], "isotopically_pure_conductivity_W_per_m_K": 3.4, "conductivity_in_100_nm_grains_W_per_m_K": 2.5, "conductivity_by_axis_within_one_100_nm_grain_W_per_m_K": {"a": 3.5, "b": 3.4, "c": 1.2}, "frequency_below_which_heat_is_carried_in_100_nm_grains_cm-1": {"50%": 63, "90%": 122}, "percent_of_heat_by_the_lowest_three_branches_in_100_nm_grains": 88, "lattice_thermal_diffusivity_mm2_per_s": 1.8, "isochoric_heat_capacity_MJ_per_m3_K": 1.86, "heat_carriers": {"median_free_path_nm": 25, "median_speed_km_per_s": 3.1, "median_lifetime_ps": 7.5, "percent_of_heat_capacity_that_carries_half_the_heat": 1.2}, "heat_carriers_along_the_best_direction": {"median_speed_km_per_s": 2.7, "median_lifetime_ps": 7.0, "percent_of_heat_capacity_that_carries_half_the_heat": 0.75}, "heat_carriers_along_the_worst_direction": {"median_speed_km_per_s": 1.9, "median_lifetime_ps": 15, "percent_of_heat_capacity_that_carries_half_the_heat": 0.15}, "frequency_below_which_heat_is_carried_cm-1": {"50%": 54, "90%": 107}, "percent_of_heat_by_frequency_cm-1": {"0 to 40": 37, "40 to 60": 20, "60 to 80": 18, "80 to 100": 13, "100 to 120": 5, "120 to 140": 2, "140 to 160": 1, "over 160": 4}, "percent_of_heat_by_branch": {"1": 20, "2": 31, "3": 40, "4": 2, "5": 1, "6": 1, "7 to 27": 5}, "modes_that_carry_the_most_heat": [{"branch": 3, "at": "q = (0, 1/11, 0)", "equivalent_wavevectors": 2, "frequency_cm-1": 34, "speed_km_per_s": 5.6, "lifetime_ps": 32, "percent_of_heat": 2.3}, {"branch": 3, "at": "q = (1/11, 1/11, 1/9)", "equivalent_wavevectors": 2, "frequency_cm-1": 35, "speed_km_per_s": 5.6, "lifetime_ps": 25, "percent_of_heat": 1.9}, {"branch": 3, "at": "q = (1/11, 0, 0)", "equivalent_wavevectors": 2, "frequency_cm-1": 33, "speed_km_per_s": 5.5, "lifetime_ps": 26, "percent_of_heat": 1.8}, {"branch": 3, "at": "q = (1/11, 1/11, 0)", "equivalent_wavevectors": 2, "frequency_cm-1": 35, "speed_km_per_s": 5.6, "lifetime_ps": 24, "percent_of_heat": 1.7}, {"branch": 3, "at": "q = (0, 1/11, 1/9)", "equivalent_wavevectors": 2, "frequency_cm-1": 34, "speed_km_per_s": 5.5, "lifetime_ps": 26, "percent_of_heat": 1.7}, {"branch": 3, "at": "q = (1/11, 0, 1/9)", "equivalent_wavevectors": 2, "frequency_cm-1": 35, "speed_km_per_s": 5.5, "lifetime_ps": 25, "percent_of_heat": 1.6}, {"branch": 3, "at": "q = (0, 0, 1/9)", "equivalent_wavevectors": 2, "frequency_cm-1": 21, "speed_km_per_s": 3.4, "lifetime_ps": 50, "percent_of_heat": 1.3}, {"branch": 2, "at": "q = (1/11, 0, 0)", "equivalent_wavevectors": 2, "frequency_cm-1": 21, "speed_km_per_s": 3.4, "lifetime_ps": 40, "percent_of_heat": 1.1}], "heat_capacity_weighted_anharmonic_linewidth_percent_of_frequency": 2.7, "cubic_forces_at_classical_thermal_displacements_percent_of_harmonic": 24, "four_phonon_percent_of_heat_carrying_phonons_scattering": 10, "tunnelling_percent_of_conductivity": 5}, "structure": {"cell": {"a": 5.891, "b": 5.93, "c": 7.114, "alpha": 66.01, "beta": 66.42, "gamma": 60.23}, "sites": [["V", "1a", 0, 0, 0], ["P", "1a", 0.6257, 0.5886, 0.1708], ["P", "1a", 0.7286, 0.7024, 0.8281], ["S", "1a", 0.0743, 0.3784, 0.7511], ["S", "1a", 0.2483, 0.8756, 0.2486], ["S", "1a", 0.4088, 0.7568, 0.7513], ["S", "1a", 0.6279, 0.2146, 0.2486], ["S", "1a", 0.7944, 0.0403, 0.7505], ["S", "1a", 0.9165, 0.5908, 0.2485]], "relaxed_in": "r²SCAN+rVV10", "starting_structure": "a calculated one from the Alexandria database"}, "ground_state": {"method": "r²SCAN+rVV10", "program": "dft", "energy_above_hull_meV_per_atom": 35, "magnetic_order": "ferromagnetic", "kind_of_order_is_decided_in_this_method": false}, "notes_on_the_results": {"notes": ["The direction of the lowest principal value lies 1° from the normal to a and b.", "The conductivity would be 11% higher without four-phonon scattering, and 4% lower in the relaxation-time approximation.", "Our own correction for the longest sound waves, which phono3py's mesh samples poorly, gives 10% of the conductivity.", "The grains' walls are taken to scatter every phonon. The conductivity in grains includes 0.16 W/(m K) of tunnelling, which was calculated again with the walls' scattering added to the modes' widths. The values by axis within one grain include tunnelling.", "Tunnelling isn't calculated again for the mean values without four-phonon scattering and with one isotope of each element, but is held at 0.16 W/(m K).", "By the fitted force constants, the lowest optical mode at Γ is 112 cm⁻¹, with 93% of its kinetic energy on S (27% on S1 and 23% on S4); and the lowest mode of the waves that double the cell, at q = (0, 0, 1/2), is 29 cm⁻¹, with 61% of its kinetic energy on S (10% on S6 and 10% on S5), 21% on P (10% on P2 and 10% on P1) and 19% on V. Under 40 cm⁻¹ the fit can be off by tens of cm⁻¹, and can hide a weak instability. A mode can be low because its atoms are heavy, so these shares needn't show which atom is held most loosely.", "A separate calculation of its harmonic spectrum, by frozen waves, found no imaginary mode at its own wavevectors.", "The remaining notes are on the crystal's structure and ground state.", "The crystal's relaxation began in space group R3 with 9 atoms in the primitive cell, and didn't keep that symmetry."]}, "run_times": {"this_property": ["Drawing of randomly displaced supercells: 6 s on 4 vCPUs (AMD EPYC).", "r²SCAN+rVV10 single point, 72 runs (spin-polarised): from 1.8 min (108 atoms, 12 k-points) to 12 min (180 atoms, 12 k-points) on 16 vCPUs (AMD EPYC), summing to 6.1 h.", "r²SCAN+rVV10 single point, 2 runs (180 atoms, 20 k-points, spin-polarised): 6.2 to 6.4 min each on 32 vCPUs (AMD EPYC).", "PBEsol+U single point, 8 runs (spin-polarised): from 16 s (36 atoms, 16 k-points) to 73 s (36 atoms, 64 k-points) on 16 vCPUs (AMD EPYC), summing to 3.5 min.", "PBEsol+U search for the lowest filling of the orbitals (36 atoms, 6 k-points, spin-polarised, light settings): 3.1 min on 4 vCPUs (AMD EPYC).", "PBEsol+U relaxation, 2 runs (36 atoms, spin-polarised): 72 s (60 k-points, 2 steps) and 2.5 min (32 k-points, 11 steps) on 16 vCPUs (AMD EPYC).", "PBEsol+U single point with band energies, 3 runs (9 atoms, 245 k-points, spin-polarised): from 16 s (bands at 15 k-points) to 28 s (bands at 376 k-points) on 16 vCPUs (AMD EPYC), summing to 62 s.", "PBEsol+U DFPT permittivity and Born charges with their ground state (9 atoms, 245 k-points, further k-points of its own for the field's response, spin-polarised): 1.8 min on 16 vCPUs (AMD EPYC).", "phono3py and FourPhonon, phonon Boltzmann transport with three-phonon scattering and randomly sampled four-phonon processes, after a fit of force constants to given forces (9 atoms, 1,089 three-phonon q-points): 13 min on 16 vCPUs (Intel Xeon).", "Together these used 110 vCPU-hours."]}}